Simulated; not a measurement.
{"formula": "Ti7TaC8", "space_group": "Fm-3m", "property": "barrier to an atom's migration", "of": {"atom": "C", "mechanism": "interstitial", "path": "the easiest"}, "method": {"name": "r²SCAN in a supercell, on paths from nudged elastic bands in the learned potential PET-MAD", "program": "The DFT code, with UPET 0.3.1 and ASE 3.30 for the paths"}, "notes": ["The barrier is the least energy, above the lowest form of one isolated interstitial, at which the hops that were found join into an endless path. The energy to make the interstitial, its binding to other defects, and zero-point motion are left out.", "The supercell has 64 atoms and repeats every 8.7 Å, with the crystal's lattice held. The interstitial is neutral, since the crystal is a metal.", "The potential's own values and the hops' lengths come from structures that the learned potential PET-MAD relaxed and DFT didn't. The potential was trained on r²SCAN.", "Fixed settings of the search for hops, unless a run says otherwise: BFGS relaxes the defect's forms to 0.015 eV/Å or for 150 steps, whichever comes first. A band starts with 5 to 9 images between its ends, and has springs of 1 eV/Å² and the improved tangent. FIRE moves it to 0.3 eV/Å or for 25 steps, and then, with its top image climbing and looser limits for the others, to 0.04 eV/Å or for 80 steps. A band that passes a resting place is split there. A top image that hasn't settled is then moved on its own, by BFGS. A hop is given up if its ends relax to other places, if over 0.12 eV/Å is left on its top image, or if an atom jumps over 2.2 Å between images. In a larger cell BFGS relaxes each form and saddle to 0.01 eV/Å or for 110 steps, with a saddle kept from moving along its band. Any band still running 120 minutes into the search is stopped, and so is any relaxation at 180 minutes.", "Fixed settings of DFT's correction of a hop: it takes up to 10 quasi-Newton steps, which start from the potential's force constants and move no atom over 0.2 Å. They end once the next is predicted to change the energy by under 0.02 eV, or 0.06 after the last that is allowed, and that change is added. A saddle whose first forces reach 0.15 eV/Å (rms) is also tested by a step off it, if any step is left.", "The values leave out spin–orbit coupling."], "caution": "Some of these results are doubtful; see the notes after them.", "values": {"barrier_eV": 0.64, "path_crosses_the_crystal": "in all three directions", "hops_calculated_in_DFT": [{"between": "form A and form B", "length_Å": 1.65, "direction": "along ⟨100⟩", "saddle_above_the_lowest_form_eV": 0.62}, {"between": "form A and form A", "length_Å": 1.7, "direction": "along ⟨100⟩", "saddle_above_the_lowest_form_eV": 0.64}], "neighbours_of_the_moving_atom": {"at_the_limiting_saddle": "2 Ti at 1.92 Å and 2 C at 1.37 Å", "nearest_other_atom_there": "C at 2.70 Å", "nearest_Ti_there_had_they_not_moved": "1.54 Å"}, "by_the_learned_potential_alone": {"barrier_without_size_correction_eV": 0.86, "energies_along_the_limiting_hop_without_size_correction_eV": [0.0, 0.46, 0.62, 0.86, 0.67, 0.51, 0.02], "limiting_hop_bows_by_Å": 0.3}}, "structure": {"cell": {"a": 8.693}, "sites": [["Ti", "4a", 0, 0, 0], ["Ti", "24d", 0, 0.25, 0.25], ["Ta", "4b", 0.5, 0.5, 0.5], ["C", "8c", 0.25, 0.25, 0.25], ["C", "24e", 0.2489, 0, 0]], "relaxed_in": "r²SCAN", "starting_structure": "an ordered model of a disordered alloy, made by putting other elements into a structure from the Materials Project or the Crystallography Open Database and relaxing it with the learned potential PET-OMat"}, "ground_state": {"method": "r²SCAN", "program": "dft", "energy_above_hull_meV_per_atom": 0, "magnetic_order": "none"}, "notes_on_the_results": {"notes": ["As the potential relaxes it in this supercell, without DFT, the interstitial can rest in several forms. Form A is at (0.15, 0.35, 0.40), with 4 Ti at 1.94 to 2.19 Å and 3 C at 1.54 Å. Form B, which is 0.27 eV higher, is at (0.10, 0.16, 0.34), with 3 Ti at 1.93 to 2.18 Å, 1 Ta at 2.24 Å and 3 C at 1.52 to 1.57 Å.", "As the potential relaxes it, form A has equivalent places 0.7 Å apart, which the search counts as one. No saddle was sought for the step between them, so if the path needs that step, the barrier may be higher.", "The barrier isn't corrected for the strain between the defect and its periodic copies, which is often worth 0.1 eV. The potential's correction, from a cell of 256 atoms (15.1 Å), wasn't applied, since the potential is too far from r²SCAN here.", "On the potential's interstitial and saddle, r²SCAN found forces of 0.17 eV/Å (rms). Relaxing them in r²SCAN moved atoms by up to 0.04 Å. That took 1 step for the interstitial and 1 step for the saddle.", "In the supercell the potential has 0.86 eV for the saddle that limits its own easiest path, and on the same structures, with no atom moved, a second potential, PET-OMat, has 0.83 eV.", "The search follows a limited number of forms and hops, and can miss a lower path. Of 6 candidate hops, 3 were followed to a saddle, and 1 of those proved to be several hops in a row."]}, "run_times": {"this_property": ["The learned potential PET-MAD, relaxations and nudged elastic bands for an interstitial's hops (65 atoms, at least 3 paths, minima and saddles relaxed again with 257 atoms): 2.8 min on 16 vCPUs (Intel Xeon).", "The learned potential PET-MAD, finite-difference Hessian to precondition DFT's steps, 3 runs (65 atoms): 72 to 83 s each on 4 vCPUs (AMD EPYC), summing to 4.0 min.", "r²SCAN single point, 8 runs (65 atoms, 5×5×5 k-mesh): 72 s to 2.4 min each on 16 vCPUs (AMD EPYC), summing to 14 min.", "Together these used 4.7 vCPU-hours."]}}